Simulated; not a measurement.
{"title": "Sb in place of Si, by its depth in Si(001)-2×1", "sort": "surface segregation", "process": "epitaxy on Si from the vapour, or its doping, pretreatment or contamination", "equation": "Sb (deep) + Si (shallow) → Sb (shallow) + Si (deep)", "surface": "Si(001)-2×1: rows of dimers, eight to a cell. It is clean.", "series": [{"series": "surface segregation, as the dopant changes (crystal: Si; face: (001)-2×1; cover: none)", "what_changes": "the dopant", "here": "Sb"}, {"series": "surface segregation, as the crystal changes (dopant: Sb; face: (001)-2×1; cover: none)", "what_changes": "the crystal", "here": "Si"}, {"series": "surface segregation, as the face changes (dopant: Sb; crystal: Si; cover: none)", "what_changes": "the face", "here": "(001)-2×1"}, {"series": "surface segregation, as the cover changes (dopant: Sb; crystal: Si; face: (001)-2×1)", "what_changes": "the cover", "here": "none"}, {"series": "surface segregation, as the strain changes (dopant: Sb; crystal: Si; face: (001)-2×1; cover: none)", "what_changes": "the strain", "here": "none"}, {"series": "surface segregation, as the top layers change (dopant: Sb; crystal: Si; face: (001)-2×1; cover: none)", "what_changes": "the top layers", "here": "the crystal's own"}], "method": {"slab": "The slab has 14 atomic layers, and was built at the bulk's r²SCAN+rVV10 lattice constants. Its lowest two layers are held, as is the underside's ending of H. The top's reconstruction and cover were chosen, and weren't tested against others. The dopant was relaxed from the lattice's sites. No other form, such as an interstitial, was searched for. For this record DFT relaxed all but the 64 held atoms of the slab's 256 (Si₂₂₃SbH₃₂), in a periodic cell of 15.37 by 15.37 Å at 90° (2.36 nm²) that is 32.5 Å high.", "dft": "Plane-wave PAW DFT in our DFT code, with a cutoff of 510 eV (around which the plane waves fade out), the single k-point (0.25, 0.25), Gaussian smearing of 0.02 eV and a dipole correction. Structures were converged on r²SCAN+rVV10's own forces, to 0.03 eV/Å unless a doubt says otherwise, by our optimiser, in which a learned potential only chooses the next point. Each energy is then a single point with a search for lower electronic states, magnetic ones included. The values in HSE06-D3(BJ), rev-vdW-DF2 and RPBE are such single points on r²SCAN+rVV10's structures, and not those methods' own minima or saddles. RPBE has no dispersion term, so can put a state that dispersion binds, as it does a large adsorbed molecule, far too high.", "search": "Each slab was relaxed by DFT from the built lattice, with no search for rebuilt forms, so a lower form may exist.", "warnings": "The optimiser's points go through the program's interface for dynamics, which can warn of a trajectory's energy whenever the search jumps to an unrelated structure. A real change of electronic state at a given structure shows against its single point, and is then listed as a doubt."}, "known_errors": ["This sort of step missed our check against measurements. Against 6 measured segregation enthalpies on Si(001) and Ge(001), r²SCAN+rVV10 was off by 0.29 eV on average (53% of their mean size), and too low in 4. On the same structures the error was 0.30 eV (53%) in HSE06-D3(BJ), 0.26 eV (47%) in rev-vdW-DF2, 0.28 eV (51%) in RPBE. Of 9 differences over 0.3 eV between those cases, r²SCAN+rVV10 had the right sign in 8, and was off by 0.39 eV (72%) on average. The references are all one laboratory's, from growth that may not have reached equilibrium, and no compound was checked.", "On our structures, mostly of non-metals, VASP's single points repeated 133 of r²SCAN+rVV10's barriers to 0.008 eV on average (1% of their mean size), and 159 reaction energies to 0.012 eV (1%). A finer k-mesh moved such values by under 0.01 eV on average (under 1%), and by 0.17 eV at most.", "Segregation energies can depend more on the k-mesh than that average, where the dopant gives a carrier. A dopant can also give its carrier to the surface's own states, and its energy then needn't have levelled off by the deep reference's layer.", "Energies are electronic ones, extrapolated to no smearing, with no zero-point, thermal or entropy terms and no spin–orbit coupling. They hold for this slab and coverage, and the slab's size wasn't varied for this case."], "doubts": ["Some of these results are doubtful; see the notes after them."], "values": [{"quantity": "segregation energy to the top atomic layer", "definition": "The neutral slab's energy with the Sb atom there, less that with it in the ninth atomic layer, so it's negative where the shallower site is favoured. There is one Sb atom to 236 Å² of the face, so neither state is the dilute bulk's. A state whose carrier was spread out was also relaxed from the structure and moments of one in which it's trapped.", "eV": {"r²SCAN+rVV10": -1.69, "HSE06-D3(BJ)": -1.58, "rev-vdW-DF2": -1.56, "RPBE": -1.61}, "agreement": "The slab's 3 methods with dispersion agree on the sign, and span 0.13 eV, or 8% of r²SCAN+rVV10's value. RPBE, without dispersion, has the same sign as r²SCAN+rVV10."}, {"quantity": "segregation energy to the second atomic layer", "definition": "As for the value before, at this site.", "eV": {"r²SCAN+rVV10": -0.48, "HSE06-D3(BJ)": -0.48, "rev-vdW-DF2": -0.43, "RPBE": -0.46}, "agreement": "The slab's 3 methods with dispersion agree on the sign, and span 0.05 eV, or 10% of r²SCAN+rVV10's value. RPBE, without dispersion, has the same sign as r²SCAN+rVV10."}, {"quantity": "segregation energy to the third atomic layer (between the dimer rows)", "definition": "As for the value before, at this site.", "eV": {"r²SCAN+rVV10": -0.36, "HSE06-D3(BJ)": -0.33, "rev-vdW-DF2": -0.34, "RPBE": -0.35}, "agreement": "The slab's 3 methods with dispersion agree on the sign, and span 0.03 eV, or 8% of r²SCAN+rVV10's value. RPBE, without dispersion, has the same sign as r²SCAN+rVV10."}, {"quantity": "segregation energy to the third atomic layer (under a dimer row)", "definition": "As for the value before, at this site.", "eV": {"r²SCAN+rVV10": -0.16, "HSE06-D3(BJ)": -0.11, "rev-vdW-DF2": -0.16, "RPBE": -0.15}, "agreement": "The slab's 3 methods with dispersion agree on the sign, and span 0.05 eV, or 31% of r²SCAN+rVV10's value. RPBE, without dispersion, has the same sign as r²SCAN+rVV10."}, {"quantity": "segregation energy to the fourth atomic layer (between the dimer rows)", "definition": "As for the value before, at this site.", "eV": {"r²SCAN+rVV10": -0.32, "HSE06-D3(BJ)": -0.31, "rev-vdW-DF2": -0.31, "RPBE": -0.31}, "agreement": "The slab's 3 methods with dispersion agree on the sign, and span 0.01 eV, or 3% of r²SCAN+rVV10's value. RPBE, without dispersion, has the same sign as r²SCAN+rVV10."}, {"quantity": "segregation energy to the fourth atomic layer (under a dimer row)", "definition": "As for the value before, at this site.", "eV": {"r²SCAN+rVV10": -0.25, "HSE06-D3(BJ)": -0.22, "rev-vdW-DF2": -0.2, "RPBE": -0.2}, "agreement": "The slab's 3 methods with dispersion agree on the sign, and span 0.05 eV, or 20% of r²SCAN+rVV10's value. RPBE, without dispersion, has the same sign as r²SCAN+rVV10."}, {"quantity": "segregation energy to the sixth atomic layer", "definition": "As for the value before, at this site.", "eV": {"r²SCAN+rVV10": -0.13, "HSE06-D3(BJ)": -0.14, "rev-vdW-DF2": -0.12, "RPBE": -0.12}, "agreement": "The slab's 3 methods with dispersion agree on the sign, and span 0.02 eV, or 15% of r²SCAN+rVV10's value. RPBE, without dispersion, has the same sign as r²SCAN+rVV10."}], "notes": ["HSE06-D3(BJ)'s values are less sure, since the program warned of the state “Sb in the top atomic layer”, the state “Sb in the second atomic layer”, the state “Sb in the third atomic layer (between the dimer rows)”, the state “Sb in the third atomic layer (under a dimer row)”, the state “Sb in the fourth atomic layer (between the dimer rows)”, the state “Sb in the fourth atomic layer (under a dimer row)”, the state “Sb in the sixth atomic layer” and the state “Sb in the ninth atomic layer” (dispersion reference change, gap may close)."], "states": {"about": "All of these are r²SCAN+rVV10's, unless a key names another method. An atom's number is its place in the cell, and a bonded neighbour is any atom within about 1.3 times the sum of the covalent radii, which at a saddle can be a mere contact. Bader's charges are left out where their basins were doubtful, and on a slab with covalent bonds between like atoms, where their signs can mislead. Löwdin's are on another scale, and are too positive by the electrons that their orbitals miss, as their mean shows. Atoms' moments are Hirshfeld's. A slab's gap and edges are those of the whole thin slab at its k-points, surface states and underside included, so they aren't the material's own. Those points omit Γ, so they can overstate even the slab's gap, and serve only to compare states. The dipole is the whole cell's, and is positive where its positive end is on top.", "each": [{"state": "Sb in the top atomic layer", "formula": "Si₂₂₃SbH₃₂", "forms_relaxed_by_dft": 2, "bonded_neighbours_Å": {"Sb11": "Si27 2.62, Si23 2.62, Si12 2.65"}, "loewdin_charges_e": {"Sb11": 0.14, "mean of all atoms": 0.04}, "moments_muB": {"cell": 1.0, "Si12": 0.58}, "gap_eV": {"r²SCAN+rVV10": 0.47, "HSE06-D3(BJ)": 0.8}, "band_edges_from_the_vacuum_eV": {"r²SCAN+rVV10": {"highest_filled": -5.16, "lowest_empty": -4.69}, "HSE06-D3(BJ)": {"highest_filled": -5.28, "lowest_empty": -4.48}}, "dipole_e_Å": -0.26, "positions_Å": "Sb11 8.32 7.69 24.97; Si12 10.91 7.69 24.41; Si23 7.80 5.78 23.25; Si27 7.80 9.59 23.25"}, {"state": "Sb in the second atomic layer", "formula": "Si₂₂₃SbH₃₂", "forms_relaxed_by_dft": 5, "bonded_neighbours_Å": {"Sb23": "Si39 2.56, Si38 2.60, Si11 2.62, Si7 2.63"}, "loewdin_charges_e": {"Sb23": 0.36, "mean of all atoms": 0.04}, "moments_muB": {"cell": 1.0, "Si12": 0.5}, "gap_eV": {"r²SCAN+rVV10": 0.39, "HSE06-D3(BJ)": 0.67}, "band_edges_from_the_vacuum_eV": {"r²SCAN+rVV10": {"highest_filled": -5.16, "lowest_empty": -4.77}, "HSE06-D3(BJ)": {"highest_filled": -5.24, "lowest_empty": -4.57}}, "dipole_e_Å": -0.39, "positions_Å": "Si7 8.35 3.70 24.92; Si11 8.28 7.87 24.99; Sb23 7.77 5.81 23.46; Si38 5.62 5.77 22.00; Si39 9.66 5.77 21.74"}, {"state": "Sb in the third atomic layer (between the dimer rows)", "formula": "Si₂₂₃SbH₃₂", "forms_relaxed_by_dft": 3, "bonded_neighbours_Å": {"Sb38": "Si58 2.59, Si22 2.59, Si54 2.59, Si23 2.59"}, "loewdin_charges_e": {"Sb38": 0.34, "mean of all atoms": 0.04}, "moments_muB": {"cell": 1.0}, "gap_eV": {"r²SCAN+rVV10": 0.13, "HSE06-D3(BJ)": 0.16}, "band_edges_from_the_vacuum_eV": {"r²SCAN+rVV10": {"highest_filled": -4.89, "lowest_empty": -4.76}, "HSE06-D3(BJ)": {"highest_filled": -4.77, "lowest_empty": -4.61}}, "dipole_e_Å": -0.42, "positions_Å": "Si22 3.53 5.90 23.46; Si23 8.00 5.63 23.46; Sb38 5.77 5.77 22.16; Si54 5.74 3.70 20.59; Si58 5.79 7.83 20.59"}, {"state": "Sb in the third atomic layer (under a dimer row)", "formula": "Si₂₂₃SbH₃₂", "forms_relaxed_by_dft": 2, "bonded_neighbours_Å": {"Sb39": "Si55 2.54, Si59 2.54, Si24 2.59, Si23 2.59, Si11 3.20, Si8 3.20"}, "loewdin_charges_e": {"Sb39": 0.39, "mean of all atoms": 0.04}, "moments_muB": {"cell": 1.0, "Si8": 0.18, "Si11": 0.18}, "gap_eV": {"r²SCAN+rVV10": 0.19, "HSE06-D3(BJ)": 0.3}, "band_edges_from_the_vacuum_eV": {"r²SCAN+rVV10": {"highest_filled": -4.92, "lowest_empty": -4.73}, "HSE06-D3(BJ)": {"highest_filled": -4.85, "lowest_empty": -4.55}}, "dipole_e_Å": -0.42, "positions_Å": "Si8 10.57 3.83 24.13; Si11 8.65 7.70 24.13; Si23 7.68 5.67 23.50; Si24 11.54 5.86 23.50; Sb39 9.61 5.77 21.77; Si55 9.59 3.67 20.33; Si59 9.63 7.86 20.33"}, {"state": "Sb in the fourth atomic layer (between the dimer rows)", "formula": "Si₂₂₃SbH₃₂", "forms_relaxed_by_dft": 3, "bonded_neighbours_Å": {"Sb58": "Si75 2.58, Si38 2.59, Si42 2.59, Si74 2.59"}, "loewdin_charges_e": {"Sb58": 0.33, "mean of all atoms": 0.04}, "moments_muB": {"cell": 1.0}, "gap_eV": {"r²SCAN+rVV10": 0.14, "HSE06-D3(BJ)": 0.18}, "band_edges_from_the_vacuum_eV": {"r²SCAN+rVV10": {"highest_filled": -4.91, "lowest_empty": -4.76}, "HSE06-D3(BJ)": {"highest_filled": -4.79, "lowest_empty": -4.61}}, "dipole_e_Å": -0.5, "positions_Å": "Si38 5.76 5.59 22.23; Si42 5.76 9.78 22.23; Sb58 5.80 7.69 20.71; Si74 3.77 7.69 19.09; Si75 7.81 7.69 19.09"}, {"state": "Sb in the fourth atomic layer (under a dimer row)", "formula": "Si₂₂₃SbH₃₂", "forms_relaxed_by_dft": 2, "bonded_neighbours_Å": {"Sb59": "Si76 2.54, Si75 2.55, Si39 2.58, Si43 2.58"}, "loewdin_charges_e": {"Sb59": 0.28, "mean of all atoms": 0.04}, "moments_muB": {"cell": 1.0, "Si11": 0.23, "Si8": 0.12, "Si16": 0.12}, "gap_eV": {"r²SCAN+rVV10": 0.21, "HSE06-D3(BJ)": 0.34}, "band_edges_from_the_vacuum_eV": {"r²SCAN+rVV10": {"highest_filled": -4.97, "lowest_empty": -4.76}, "HSE06-D3(BJ)": {"highest_filled": -4.92, "lowest_empty": -4.58}}, "dipole_e_Å": -0.48, "positions_Å": "Si39 9.60 5.56 21.97; Si43 9.60 9.82 21.97; Sb59 9.65 7.69 20.52; Si75 7.52 7.69 19.12; Si76 11.76 7.69 19.12"}, {"state": "Sb in the sixth atomic layer", "formula": "Si₂₂₃SbH₃₂", "forms_relaxed_by_dft": 3, "bonded_neighbours_Å": {"Sb87": "Si102 2.55, Si75 2.56, Si71 2.56, Si103 2.57"}, "loewdin_charges_e": {"Sb87": 0.34, "mean of all atoms": 0.04}, "moments_muB": {"cell": 1.0}, "gap_eV": {"r²SCAN+rVV10": 0.15, "HSE06-D3(BJ)": 0.2}, "band_edges_from_the_vacuum_eV": {"r²SCAN+rVV10": {"highest_filled": -4.92, "lowest_empty": -4.77}, "HSE06-D3(BJ)": {"highest_filled": -4.81, "lowest_empty": -4.62}}, "dipole_e_Å": -0.7, "positions_Å": "Si71 7.61 3.68 19.34; Si75 7.66 7.85 19.34; Sb87 7.65 5.77 17.86; Si102 5.60 5.77 16.34; Si103 9.77 5.77 16.42"}, {"state": "Sb in the ninth atomic layer", "formula": "Si₂₂₃SbH₃₂", "forms_relaxed_by_dft": 3, "bonded_neighbours_Å": {"Sb139": "Si122 2.55, Si151 2.55, Si155 2.55, Si123 2.56"}, "loewdin_charges_e": {"Sb139": 0.34, "mean of all atoms": 0.04}, "moments_muB": {"cell": 1.0}, "gap_eV": {"r²SCAN+rVV10": 0.15, "HSE06-D3(BJ)": 0.18}, "band_edges_from_the_vacuum_eV": {"r²SCAN+rVV10": {"highest_filled": -4.92, "lowest_empty": -4.77}, "HSE06-D3(BJ)": {"highest_filled": -4.8, "lowest_empty": -4.62}}, "dipole_e_Å": -1.02, "positions_Å": "Si122 5.59 7.69 15.23; Si123 9.77 7.69 15.29; Sb139 7.70 7.69 13.79; Si151 7.69 5.61 12.31; Si155 7.69 9.77 12.31"}]}, "notes_on_the_results": {"doubts": ["In the deep reference the dopant's carrier is spread out, while with the dopant in some shallower sites it's trapped on one other atom. Those values include that trapping, which a hybrid tends to favour.", "In the deep reference the dopant's carrier lies mostly on atoms of the surface. So that is no neutral dopant in the bulk, and each value depends on the reference's depth, through the two charges' attraction."]}, "run_times": ["a run of our DFT code that needed more memory, 23 runs (256 atoms): 346 to 3,474 s each on 16 vCPUs (AMD EPYC, Intel Xeon).", "r²SCAN+rVV10 relaxation in our DFT code, with the learned potential PET-MAD choosing the steps, 23 runs (256 atoms): 281 to 1,670 s each on 32 vCPUs (AMD EPYC, Intel Xeon).", "r²SCAN+rVV10 single point in our DFT code, with a search for lower electronic states, 23 runs (256 atoms): 263 to 2,167 s each on 16 vCPUs (AMD EPYC, Intel Xeon, Intel Xeon 6975P-C).", "rev-vdW-DF2 single point in our DFT code, with a search for lower electronic states, 8 runs (256 atoms): 232 to 634 s each on 16 vCPUs (AMD EPYC, Intel Xeon 6975P-C).", "RPBE single point in our DFT code, with a search for lower electronic states, 8 runs (256 atoms): 248 to 591 s each on 16 vCPUs (AMD EPYC, Intel Xeon).", "HSE06-D3(BJ) single point in our DFT code, with a search for lower electronic states, 6 runs (256 atoms): 31 to 37 s each on one H200.", "HSE06-D3(BJ) single point in our DFT code, with a search for lower electronic states, 2 runs (256 atoms): 39 s each on one H100."]}